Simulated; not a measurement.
{"formula": "CdAl2I8", "space_group": "C2/m", "property": "band gap", "method": {"name": "HSE06, without phonons or spin–orbit coupling, but for the values that name the coupling", "program": "dft", "known_error": "In our tests on 31 oxides and halides of Zn, Cd, Ga, In, Ge, Sn or Sb, HSE06's gap was nearly always narrower than the measured one, by 0.55 eV on average."}, "notes": ["HSE06's band edges were sought on its k-mesh, at points where the ground state's bands lie at or near their edges, and where its own levels pointed to a narrower gap. So a place that symmetry doesn't fix is usually taken from those bands, and is only rough.", "The change that spin–orbit coupling makes to the gap is from HSE06 made self-consistent with it.", "Coordinates of k are in the reciprocal axes of the conventional cell.", "The remaining notes are on the crystal's structure and ground state.", "The crystal lies 8 meV per atom above another structure of this formula, one built by analogy with a form of CdAl₂Cl₈, in space group Pc."], "caution": "The crystal's structure or ground state is in some doubt; see the notes after the results.", "structure": {"cell": {"a": 14.67, "b": 8.687, "c": 6.908, "beta": 92.29}, "sites": [["Cd", "2a", 0, 0, 0], ["Al", "4i", 0.1755, 0, 0.6221], ["I", "4i", 0.1763, 0, 0.2522], ["I", "4i", 0.3388, 0, 0.7421], ["I", "8j", 0.0866, 0.2327, 0.7514]], "relaxed_in": "r²SCAN+rVV10", "starting_structure": "a calculated one from the Open Quantum Materials Database"}, "values": {"band_gap_eV": 3.28, "gap_type": "indirect", "valence_top_at": "Γ", "conduction_bottom_at": "near k = (0.05, 0, 0.42)", "least_direct_gap_eV": 3.33, "least_direct_gap_at": "near k = (0.11, 0, 0.34)", "band_gap_with_spin_orbit_eV": 3.02, "least_direct_gap_with_spin_orbit_eV": 3.11}, "ground_state": {"method": "r²SCAN+rVV10", "program": "dft", "energy_above_hull_meV_per_atom": 8, "band_gap_eV": 2.69, "band_gap_with_spin_orbit_eV": 2.5, "magnetic_order": "none"}, "notes_on_the_results": {"notes": ["The remaining notes are on the crystal's structure and ground state.", "The crystal's relaxation moved far from the starting structure."]}, "run_times": {"this_property": ["HSE06 single point with band energies (11 atoms, 36 k-points, bands at 6 k-points): 41 s on 32 vCPUs (Intel Xeon).", "HSE06 single point with band energies (11 atoms, 9 k-points, bands at 4 k-points): 17 s on 16 vCPUs (Intel Xeon).", "HSE06+SOC single point with band energies (11 atoms, 9 k-points, bands at 4 k-points): 1.9 min on 32 vCPUs (Intel Xeon).", "Together these used 88 vCPU-minutes."]}}